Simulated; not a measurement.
{"subject": "Segregation of Sb in place of Si to the coincidence interface of tetragonal MoSi2(110) with two sheets of graphene", "series": ["Guests in place of Si at the coincidence interface of tetragonal MoSi2(110) with two sheets of graphene, in which the guest changes", "Sb in place of Si at the interfaces of MoSi2 (C11b), in which the other material or the faces that meet changes"], "method": "Plane-wave PAW r²SCAN+rVV10, at a cutoff of 450 eV, with no spin–orbit coupling, zero-point energy or entropy. The periodic cell has 124 sites and one guest for every 0.71 nm² of the interface, 9.0 Å from its images. Its size is fixed, and its second interface, whose atoms are held, is 14.6 Å away across the MoSi2. The learned potential PET-MAD proposed forms at the interface from 101 starts. r²SCAN+rVV10 relaxed 9 of those forms, mostly the likeliest to be lowest. The perfect crystal, in a cell of 81 sites, was searched likewise. Throughout, the perfect crystal included, the guest replaces one Si atom. It may prefer another sort of site, which isn't compared here. A guest beside a vacancy wasn't tried, and a large one may lie lower there. Nor was it tried on the sites of the C or inside that, where it may lie lower. Relaxations ran to 0.015 eV/Å, looser than the program's default, on 6 k-points with a Gaussian smearing of 0.25 eV. Each energy is a single point on 36 k-points, at a smearing of 0.15 eV, with a search for lower electronic states, extrapolated to no smearing. In those the program solves a few k-points and interpolates to the rest, which isn't its default, and the search's trials take a coarser mesh. The other cells' meshes are about as dense. The other methods are such single points on r²SCAN+rVV10's lowest structures, scaled to their own volume of MoSi2: rev-vdW-DF2 (390 eV, lengths × 1.0065) and RPBE+D4 (390 eV, lengths × 0.9919). Neighbours are an element's atoms up to 1.25 times as far as its nearest. A segregation energy is a form's energy less that of the guest's lowest form in the perfect crystal, so a negative one means that the interface binds it. The perfect crystal's lowest form was also relaxed in r²SCAN in a cell of 432 sites. That changes its lowest energy by -0.06 eV in r²SCAN, -0.06 eV in RPBE and -0.06 eV in rev-vdW-DF2, and the segregation energies count from there. r²SCAN+rVV10 takes r²SCAN's change. RPBE+D4 takes RPBE's change. Whether the guest would dissolve or precipitate isn't tested.", "known_errors": "In our tests on 6 cases at interfaces, twice the area moved the lowest segregation energy by 0.04 eV on average (8% of the mean size, and at most 0.11 eV), and the change in the work of separation by 0.07 eV on average (8% of the mean size, and at most 0.18 eV). Harder searches on other potentials found a form over 0.05 eV lower, in the bulk or at the interface, in none of 20 random cases, and on the faces in 4 of 20. None of those tests had a compound wire or SiO2. In MoSi2 and WSi2 a defect's energy can converge slowly with the cell's size. So a weak binding's sign may differ at a lower coverage. ", "lab_check": "Too few measurements could be compared to pass or fail our segregation energies at interfaces. Against the only one, a loosely measured enthalpy at Al's interface with Al₂O₃, r²SCAN bound the guest too weakly, by 57% of the measured size.", "clean_interface": {"method": "r²SCAN+rVV10", "surface_cells_of_wire_and_partner": [4, 13], "angle_between_their_shortest_lattice_vectors_deg": 13.9, "wire_strain_percent": 0, "partner_principal_strains_percent": [2.1, 1.8], "wire_thickness_A": 14.6, "partner_thickness_A": 6.7, "wire_atoms_in_a_full_layer": 12, "wire_atoms_added_at_the_interface": 0, "wires_outer_layers": [{"atoms": 12, "spacing_from_the_partners_first_layer_A": 3.38}], "pairs_across_the_interface": {"Mo-C": {"shortest_A": 3.4}, "Si-C": {"shortest_A": 3.37}}, "work_of_separation_J_m2": 0.48, "work_of_parting_one_layer_within_the_wire_J_m2": 4.67, "found_by": "learned potentials' searches over translations and the number of the wire's formula units, with the lowest forms relaxed in r²SCAN+rVV10. The orientation and termination were chosen, and the interface was kept sharp."}, "in_the_perfect_crystal": [{"form": "in place of Si", "r²SCAN+rVV10": {"site_without_the_guest": {"neighbours": "9 Si at a mean 2.87 Å and 5 Mo at a mean 2.60 Å", "Voronoi_volume_A3": 13.3}, "guest_to_neighbours_A": {"Mo": [2.64, 2.67, 2.67, 2.67, 2.67], "Si": [2.69, 2.71, 2.71, 2.71, 2.71, 3.22, 3.22, 3.22, 3.22]}, "guest_Voronoi_volume_A3": 14.4, "largest_move_of_the_host_A": 0.11, "guest_Bader_charge_e": -0.04, "guest_Hirshfeld_moment_muB": 0.0}, "rev-vdW-DF2": {"guest_Hirshfeld_moment_muB": 0.0}, "RPBE+D4": {"guest_Hirshfeld_moment_muB": 0.0}}], "at_the_interface": [{"form": "in place of Si, 1.7 Å from the plane", "such_places_per_nm2": 1.42, "r²SCAN+rVV10": {"site_without_the_guest": {"neighbours": "4 Si at a mean 2.60 Å, 4 Mo at a mean 2.60 Å and 8 C at a mean 3.85 Å", "Voronoi_volume_A3": 16.2}, "guest_off_that_site_A": 0.55, "guest_to_neighbours_A": {"Si": [2.71, 2.79, 2.81, 3.1], "Mo": [2.74, 2.74, 2.76, 3.09], "C": [2.94, 3.18, 3.32, 3.33]}, "guest_Voronoi_volume_A3": 18.9, "largest_move_of_the_host_A": 0.2, "guest_Bader_charge_e": -0.05, "guest_Hirshfeld_moment_muB": 0.0, "segregation_energy_eV": -1.69}, "rev-vdW-DF2": {"guest_Hirshfeld_moment_muB": 0.0}, "RPBE+D4": {"guest_Hirshfeld_moment_muB": 0.0}}, {"form": "in place of Si, 1.7 Å from the plane", "such_places_per_nm2": 1.42, "r²SCAN+rVV10": {"site_without_the_guest": {"neighbours": "5 Si at a mean 2.72 Å, 4 Mo at a mean 2.60 Å and 9 C at a mean 3.88 Å", "Voronoi_volume_A3": 16.2}, "guest_off_that_site_A": 0.55, "guest_to_neighbours_A": {"Si": [2.7, 2.79, 2.81, 3.09], "Mo": [2.74, 2.74, 2.76, 3.08], "C": [2.94, 3.22, 3.23, 3.38]}, "guest_Voronoi_volume_A3": 18.9, "largest_move_of_the_host_A": 0.2, "guest_Bader_charge_e": -0.05, "guest_Hirshfeld_moment_muB": 0.0, "segregation_energy_eV": -1.68}}, {"form": "in place of Si, 1.7 Å from the plane (the roomiest site)", "such_places_per_nm2": 1.42, "r²SCAN+rVV10": {"site_without_the_guest": {"neighbours": "4 Si at a mean 2.60 Å and 4 Mo at a mean 2.60 Å", "Voronoi_volume_A3": 16.2}, "guest_off_that_site_A": 0.55, "guest_to_neighbours_A": {"Si": [2.69, 2.79, 2.81, 3.09], "Mo": [2.74, 2.74, 2.76, 3.07], "C": [3.09, 3.12, 3.34, 3.41, 3.61, 3.62, 3.68, 3.75]}, "guest_Voronoi_volume_A3": 18.9, "largest_move_of_the_host_A": 0.16, "guest_Bader_charge_e": -0.06, "guest_Hirshfeld_moment_muB": 0.0, "segregation_energy_eV": -1.65}}, {"form": "in place of Si, 1.7 Å from the plane", "such_places_per_nm2": 1.42, "r²SCAN+rVV10": {"site_without_the_guest": {"neighbours": "4 Si at a mean 2.61 Å, 4 Mo at a mean 2.60 Å and 8 C at a mean 3.82 Å", "Voronoi_volume_A3": 16.2}, "guest_off_that_site_A": 0.53, "guest_to_neighbours_A": {"Si": [2.69, 2.79, 2.81, 3.08], "Mo": [2.74, 2.74, 2.76, 3.05], "C": [3.08, 3.08, 3.42, 3.43, 3.64, 3.64, 3.71, 3.72]}, "guest_Voronoi_volume_A3": 18.9, "largest_move_of_the_host_A": 0.19, "guest_Bader_charge_e": -0.06, "guest_Hirshfeld_moment_muB": 0.0, "segregation_energy_eV": -1.64}}, {"form": "in place of Si, 1.7 Å from the plane", "such_places_per_nm2": 1.42, "r²SCAN+rVV10": {"site_without_the_guest": {"neighbours": "6 Si at a mean 2.79 Å, 4 Mo at a mean 2.60 Å and 8 C at a mean 3.82 Å", "Voronoi_volume_A3": 16.2}, "guest_off_that_site_A": 0.54, "guest_to_neighbours_A": {"Si": [2.71, 2.78, 2.8, 3.07], "Mo": [2.74, 2.74, 2.76, 3.06], "C": [3.1, 3.15, 3.32, 3.41, 3.56, 3.6, 3.73, 3.8]}, "guest_Voronoi_volume_A3": 18.8, "largest_move_of_the_host_A": 0.16, "guest_Bader_charge_e": -0.06, "guest_Hirshfeld_moment_muB": 0.0, "segregation_energy_eV": -1.64}}, {"form": "in place of Si, 1.7 Å from the plane", "such_places_per_nm2": 1.42, "r²SCAN+rVV10": {"site_without_the_guest": {"neighbours": "6 Si at a mean 2.79 Å, 4 Mo at a mean 2.60 Å and 8 C at a mean 3.83 Å", "Voronoi_volume_A3": 16.2}, "guest_off_that_site_A": 0.53, "guest_to_neighbours_A": {"Si": [2.7, 2.78, 2.8, 3.07], "Mo": [2.73, 2.74, 2.76, 3.05], "C": [3.07, 3.11, 3.4, 3.48, 3.58, 3.67, 3.74, 3.78]}, "guest_Voronoi_volume_A3": 18.9, "largest_move_of_the_host_A": 0.16, "guest_Bader_charge_e": -0.06, "guest_Hirshfeld_moment_muB": 0.0, "segregation_energy_eV": -1.64}}, {"form": "in place of Si, 3.9 Å from the plane (the tightest site)", "such_places_per_nm2": 1.42, "r²SCAN+rVV10": {"site_without_the_guest": {"neighbours": "5 Mo at a mean 2.59 Å and 7 Si at a mean 2.77 Å", "Voronoi_volume_A3": 13.2}, "guest_to_neighbours_A": {"Mo": [2.61, 2.63, 2.66, 2.66, 2.7], "Si": [2.68, 2.7, 2.7, 2.74, 2.77, 3.19, 3.19, 3.24, 3.25]}, "guest_Voronoi_volume_A3": 14.5, "largest_move_of_the_host_A": 0.23, "guest_Bader_charge_e": -0.04, "guest_Hirshfeld_moment_muB": 0.0, "segregation_energy_eV": -0.02}}], "lowest_form": {"segregation_energy_eV": {"r²SCAN+rVV10": -1.69, "rev-vdW-DF2": -1.72, "RPBE+D4": -1.7}, "agreement": "The methods agree on the sign. In r²SCAN+rVV10, rev-vdW-DF2 and RPBE+D4 the interface binds the guest. They span 0.03 eV, or 2% of the largest."}, "cohesion": {"method": "The cell is parted between its two materials by 13 Å of vacuum, with a dipole correction, and relaxed. The change in the work of separation is the guest's energy on the faces less that in its lowest form at the interface (Rice and Wang's measure), so a positive one strengthens it and a negative one embrittles it. This is ideal brittle parting, with no plasticity, and it matters only as far as the guest gathers there. r²SCAN+rVV10 relaxed 2 of the potential's forms on the faces. The two materials stay joined at the cell's second interface.", "lab_check": "This sort missed its lab check, of the sign of a guest's effect on adhesion. With the guest in the lowest form that counted on either face, r²SCAN (in some cases r²SCAN+rVV10) had the right sign in 12 of 13 cases where it lowers a measured adhesion, and in 6 of 11 where it raises one (3 of 11 before we found values on oxides' faces unsound, and stopped counting them). With the guest kept on the wire's face those were 9 of 13 and 9 of 11. Most of the measurements are loose, and a bare face can be far more reactive than a real one.", "with_the_guest_on_the_face_of_the_wire": {"form": "in place of Si, 1.3 Å beyond the outermost plane of the face of MoSi2", "r²SCAN+rVV10": {"site_without_the_guest": {"neighbours": "4 Si at a mean 2.60 Å and 4 Mo at a mean 2.60 Å"}, "guest_off_that_site_A": 1.33, "guest_to_neighbours_A": {"Si": [2.83, 3.01, 3.01], "Mo": [2.95, 2.95, 3.01]}, "largest_move_of_the_host_A": 0.15, "guest_Bader_charge_e": -0.17, "guest_Hirshfeld_moment_muB": 0.0, "change_in_work_function_eV": 0.3, "segregation_energy_eV": -2.44}, "rev-vdW-DF2": {"guest_Hirshfeld_moment_muB": 0.0}, "RPBE+D4": {"guest_Hirshfeld_moment_muB": 0.0}, "change_in_work_of_separation_eV_per_guest": {"r²SCAN+rVV10": -0.76, "rev-vdW-DF2": -0.71, "RPBE+D4": -0.61}, "at_this_coverage": {"r²SCAN+rVV10": {"J_m2": -0.17, "percent_of_the_clean_work": -36.0}}, "agreement": "The methods agree on the sign. In r²SCAN+rVV10, rev-vdW-DF2 and RPBE+D4 it lowers the work of separation of the interface. They span 0.15 eV, or 20% of the largest."}, "with_the_guest_on_the_face_of_the_other_material": {"form": "3.6 Å beyond the outermost plane of the face of C, with one Si site left empty on the other face", "r²SCAN+rVV10": {"site_without_the_guest": {"neighbours": "4 Si at a mean 2.60 Å and 4 Mo at a mean 2.60 Å"}, "guest_to_neighbours_A": {"C": [3.85, 3.87, 3.88, 3.9, 3.91, 3.92, 4.56, 4.58, 4.6, 4.64, 4.66, 4.68]}, "largest_move_of_the_host_A": 0.12, "guest_Bader_charge_e": 0.02, "guest_Hirshfeld_moment_muB": 2.86, "change_in_work_function_eV": 0.13, "segregation_energy_eV": 1.61}, "rev-vdW-DF2": {"guest_Hirshfeld_moment_muB": 2.86}, "RPBE+D4": {"guest_Hirshfeld_moment_muB": 2.86}, "change_in_work_of_separation_eV_per_guest": {"r²SCAN+rVV10": 3.29, "rev-vdW-DF2": 3.45, "RPBE+D4": 3.79}, "at_this_coverage": {"r²SCAN+rVV10": {"J_m2": 0.75, "percent_of_the_clean_work": 155.6}}, "agreement": "The methods agree on the sign. In r²SCAN+rVV10, rev-vdW-DF2 and RPBE+D4 it raises the work of this parting, which isn't the easiest. They span 0.50 eV, or 13% of the largest."}}, "structure": {"about": "The lowest form at the interface, relaxed in r²SCAN+rVV10, in Å, from the guest outwards. The interface is normal to z.", "cell": [[9.019, 0.0, 0.0], [4.488, 7.823, 0.0], [0.143, -0.216, 21.327]], "atoms": "Sb 0.00 0.00 0.00; Si 2.27 1.32 -0.65; Mo -0.05 2.67 -0.64; Mo 2.29 -1.37 -0.64; Mo -2.31 -1.36 -0.65; Si -2.40 1.30 -0.60; Si -0.06 -2.74 -0.60; C -0.07 0.23 2.93; Mo 1.10 0.63 -2.82; Si -1.17 -0.69 -2.78; C 0.28 -1.17 2.94; C 0.97 1.24 2.92; C -1.46 0.64 2.92; Si -1.15 1.93 -2.79; Si 1.11 -1.97 -2.79; C 1.67 -1.58 2.90; C -0.75 -2.17 2.91; C 2.36 0.84 2.89; C -2.50 -0.37 2.89; C 0.62 2.64 2.88; C -1.81 2.04 2.89; C 2.71 -0.57 2.88; C -2.14 -1.77 2.87; C -0.77 3.04 2.87; Si 1.07 3.23 -2.81; Si 3.34 -0.70 -2.81; Mo -3.42 0.62 -2.85; Mo -1.15 -3.29 -2.86; Si 2.21 3.91 -0.59; Si -2.27 3.91 -0.59; Si -4.52 -0.04 -0.59; C 2.02 -2.98 2.89; C -0.40 -3.58 2.90; Si 3.36 1.94 -2.84; C 3.40 1.84 2.88; C -3.89 0.03 2.88; Si -3.40 -1.98 -2.83; C 1.66 3.65 2.87; Si -0.03 -0.03 -5.07; C -3.18 -2.77 2.87; Mo 4.45 2.56 -0.67; Si -4.54 -2.63 -0.63; C 3.05 3.25 2.88; Si 2.20 1.26 -5.06; Mo -0.04 2.57 -5.09; Mo 2.22 -1.33 -5.08; Si -2.30 1.27 -5.08; Si -0.03 -2.64 -5.08; Mo -2.28 -1.33 -5.08; C 4.78 1.44 2.88; C -4.92 -0.97 2.87; C -4.57 -2.37 2.88; C 0.23 -1.03 6.15; C -1.16 -0.63 6.14; C 1.27 -0.03 6.16; C -1.50 0.77 6.14; C 0.92 1.38 6.15; C -0.47 1.78 6.14; C 0.59 -2.43 6.15; C 2.66 -0.43 6.14; C -2.19 -1.63 6.12; Si 2.21 3.88 -5.09; Si -2.29 3.88 -5.08; Si -4.54 -0.03 -5.09; C 1.96 2.38 6.14; C -2.89 1.18 6.16; C 5.82 2.44 2.88; C -0.82 3.18 6.14; Si 5.59 3.22 -2.81; C 1.97 -2.83 6.13; C 3.01 -1.83 6.12; C -0.45 -3.44 6.16; C -1.84 -3.04 6.15; Mo -5.67 -3.29 -2.87; C -5.61 -3.38 2.88; C 3.70 0.57 6.14; C -3.58 -1.23 6.13; Mo 4.47 2.57 -5.09; C 3.35 1.98 6.14; C 5.47 3.84 2.89; C -3.93 0.17 6.16; Si -4.54 -2.64 -5.08; C 1.61 3.78 6.13; Mo 1.09 0.62 -7.34; C -2.21 3.58 6.14; Si -1.16 -0.69 -7.33; Si -1.16 1.92 -7.33; Si 1.10 -1.99 -7.33; C -4.62 -2.24 6.12; Si 1.08 3.22 -7.33; Si 3.34 -0.69 -7.33; C 4.39 2.98 6.14; Mo -3.42 0.62 -7.34; Mo -1.15 -3.29 -7.34; Si 3.35 1.92 -7.33; C -4.27 -3.64 6.13; Si -3.40 -1.99 -7.33; C 5.77 2.58 6.14; Si -1.05 -0.92 9.49; Si -0.02 -0.03 -9.61; Mo 1.24 0.39 9.55; Si -0.99 1.71 9.50; Si 5.59 3.22 -7.34; Si 1.27 -2.19 9.50; Mo -5.66 -3.29 -7.34; Mo -0.04 2.57 -9.57; Mo 2.22 -1.34 -9.57; Mo -2.28 -1.34 -9.57; Si 2.20 1.26 -9.61; Si -2.31 1.26 -9.61; Si -0.04 -2.65 -9.61; Si 1.21 2.99 9.51; Mo -3.28 0.40 9.56; Si 3.47 -0.92 9.51; Mo -1.01 -3.51 9.55; Si 3.51 1.72 9.49; Si -3.24 -2.19 9.51; Si 2.23 3.88 -9.61; Si -2.28 3.88 -9.61; Si -4.53 -0.03 -9.61; Mo 4.47 2.57 -9.57; Si -4.55 -2.65 -9.61; Si 5.71 2.99 9.51; Mo -5.51 -3.52 9.56"}, "run_times": ["r²SCAN+rVV10 stresses of the perfect crystal, for its lattice, in the DFT code (3 atoms): 45 s on 16 vCPUs (AMD EPYC).", "relaxations with the learned potential PET-MAD, which propose the guest's sites, 3 runs (81 to 124 atoms): 37 to 407 s each on 16 vCPUs (AMD EPYC, Intel Xeon).", "r²SCAN+rVV10 relaxation, 19 runs (81 to 124 atoms): 80 to 1,952 s each on 8 vCPUs (AMD EPYC, AMD EPYC 9755, Intel Xeon).", "r²SCAN+rVV10 single point, with a search for lower electronic states, in the DFT code, 10 runs (81 to 124 atoms): 321 to 1,527 s each on 8 vCPUs (AMD EPYC, Intel Xeon).", "rev-vdW-DF2 stresses of the perfect crystal, for its lattice, in the DFT code (3 atoms): 36 s on 16 vCPUs (Intel Xeon).", "rev-vdW-DF2 single point, with a search for lower electronic states, in the DFT code, 7 runs (81 to 124 atoms): 112 to 443 s each on 8 vCPUs (AMD EPYC, Intel Xeon).", "RPBE+D4 stresses of the perfect crystal, for its lattice, in the DFT code (3 atoms): 41 s on 16 vCPUs (AMD EPYC).", "RPBE+D4 single point, with a search for lower electronic states, in the DFT code, 5 runs (81 to 124 atoms): 183 to 525 s each on 8 vCPUs (AMD EPYC, Intel Xeon).", "r²SCAN+rVV10 single point, with a search for lower electronic states, in the DFT code (124 atoms): 36 s on one H200.", "r²SCAN+rVV10 single point, with a search for lower electronic states, in the DFT code, 3 runs (124 atoms): 40 to 79 s each on one H100.", "rev-vdW-DF2 single point, with a search for lower electronic states, in the DFT code, 4 runs (124 to 432 atoms): 22 to 38 s each on one H100.", "RPBE+D4 single point, with a search for lower electronic states, in the DFT code, 2 runs (124 atoms): 24 to 40 s each on one H100.", "r²SCAN relaxation (81 atoms): 138 s on 8 vCPUs (Intel Xeon).", "r²SCAN single point, with a search for lower electronic states, in the DFT code, 2 runs (81 atoms): 229 to 231 s each on 8 vCPUs (AMD EPYC).", "PBEsol stresses of the perfect crystal, for its lattice, in the DFT code (3 atoms): 20 s on 16 vCPUs (AMD EPYC).", "PBEsol single point, with a search for lower electronic states, in the DFT code, 2 runs (81 atoms): 78 to 106 s each on 8 vCPUs (AMD EPYC).", "RPBE stresses of the perfect crystal, for its lattice, in the DFT code (3 atoms): 19 s on 16 vCPUs (AMD EPYC).", "RPBE single point, with a search for lower electronic states, in the DFT code, 2 runs (81 atoms): 99 to 110 s each on 8 vCPUs (AMD EPYC).", "r²SCAN relaxation (432 atoms): 17 s on one H100.", "r²SCAN single point, with a search for lower electronic states, in the DFT code, 2 runs (432 atoms): 45 to 69 s each on one H100.", "PBEsol single point, with a search for lower electronic states, in the DFT code, 2 runs (432 atoms): 20 to 35 s each on one H100.", "RPBE single point, with a search for lower electronic states, in the DFT code, 2 runs (432 atoms): 22 to 32 s each on one H100."]}